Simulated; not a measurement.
{"formula": "MnAlF5", "space_group": "Cmcm", "property": "refractive index and optical absorption", "method": {"name": "r²SCAN+U by independent particles, moved to HSE06's gap, without excitons, local fields, phonons or spin–orbit coupling", "program": "dft", "known_error": "We have no test on magnets, and in our tests on 54 other crystals with direct gaps over 1.2 eV, it missed the refractive index measured below the gap by 3% on average."}, "notes": ["In a magnet one shift for all transitions is crude, and those within an ion's own shell, which colour many such crystals, are missing.", "The onsets share the error of HSE06's gap. We have no test on such salts of divalent manganese, and in our tests on ten ionic halides without moments, to which it gave 4 to 6 eV, HSE06 was 1.1 to 2.6 eV narrower than the measured band gap.", "The remaining notes are on the crystal's structure and ground state.", "In our tests on five chlorides and bromides, the gap in r²SCAN with a U was up to 1.5 eV too narrow. We have tested no fluoride, whose gap may be several eV too narrow.", "r²SCAN+U can choose the wrong magnetic order, or give one to a crystal that really has none."], "caution": "Some of these results are doubtful; see the notes after them.", "structure": {"cell": {"a": 3.59, "b": 9.897, "c": 9.518}, "sites": [["Mn", "4a", 0, 0, 0], ["Al", "4c", 0, 0.2953, 0.25], ["F", "4c", 0, 0.8079, 0.25], ["F", "8f", 0, 0.1713, 0.1165], ["F", "8f", 0, 0.428, 0.1154]], "relaxed_in": "r²SCAN+U (U = 1.7 eV on Mn)", "starting_structure": "a measured one from the Crystallography Open Database"}, "values": {"refractive_index_at_long_wavelengths": 1.42, "electronic_permittivity": 2.01, "refractive_index_at_589_nm": 1.42, "refractive_index_at_589_nm_by_polarisation": {"along a": 1.43, "along b": 1.42, "along c": 1.42}, "birefringence_at_long_wavelengths": 0.012, "birefringence_at_589_nm": 0.013, "abbe_number": 100, "onset_of_direct_absorption_at_1_per_μm_eV": 6.77, "onset_above_band_gap_eV": 0.68, "onset_of_direct_absorption_at_10_per_μm_eV": 8.25, "direct_absorption_at_589_nm_per_μm": 0, "efficiency_of_an_ideal_solar_cell_0.5_μm_thick_by_direct_absorption_percent": 0.0}, "ground_state": {"method": "r²SCAN+U", "program": "dft", "energy_above_hull_meV_per_atom": 12, "magnetic_order": "antiferromagnetic"}, "notes_on_the_results": {"notes": ["Every transition is moved up by 1.19 eV, which makes the least direct gap 6.08 eV, as in HSE06. That is also its band gap.", "The transition across r²SCAN+U's least direct gap is forbidden or nearly so: its Kane energy 2|p|²/m is under 0.01 eV. The first transition at that point whose mean Kane energy is 1 eV or more lies 3.02 eV higher.", "Direct absorption that is under 1 per μm, but can still matter in a thick piece, begins at the least direct gap of 6.08 eV.", "Some polarisation reaches 1 per μm at 6.66 eV, but from 6.99 to 7.21 eV none does, and only at 7.50 eV do they all. By axis, it is first reached at 6.66 eV along a, 7.22 eV along b and 7.48 eV along c.", "Up to 13 eV, the mean ε₂, smoothed, has peaks of 0.23 at 8.3 eV and 1.3 at 11.7 eV.", "A weaker band lies below the main absorption, and the onset at 1 per μm may be either's."]}, "run_times": {"this_property": ["HSE06 single point (28 atoms, 18 k-points, spin-polarised): 91 s on 16 vCPUs (AMD EPYC).", "r²SCAN+U single point with independent-particle optics, 2 runs (28 atoms, 144 k-points, spin-polarised): 38 s (1 k-point for the optics, 70 empty bands) and 24 min (97 empty bands) on 16 vCPUs.", "Together these used 6.8 vCPU-hours."]}}